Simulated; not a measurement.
{"formula": "Bi2Fe4O9", "space_group": "Pbam", "property": "surface energy and band edges", "of": {"face": "(0 1 0)", "terminations": ["Bi, with 2 O at 0.25 Å and Fe at 1.36 Å beneath it as cut", "Bi, with 2 O at 0.27 Å and Fe at 1.36 Å beneath it as cut"]}, "method": {"name": "r²SCAN+U (U = 2.5 eV on Fe) on a slab, with HSE06 for the band edges that are marked so", "program": "dft", "known_error": "We haven't tested such a face's values against measurement."}, "notes": ["The slab was started in the crystal's magnetic order, and no other was tried at the face.", "The moments are sizes, for each element's outermost atoms, however deep those lie. Each is within a sphere whose radius is about 0.4 of its atom's shortest bond, so a change in that bond at the face changes the value by that alone.", "The cut isn't flat, but goes round some atoms.", "The cut breaks 8.2 Fe–O (2.02 to 2.05 Å) and 4.1 Bi–O (2.48 Å) bonds per nm², besides 4.1 Bi–O (3.04 Å) contacts, for the two new faces together.", "The slab's two sides differ, so its energy and stress are their means, and any pair of numbers is in the order of the terminations.", "With a U, the d or f electrons at a face may have several states, and no other was sought.", "The slab is bare and stoichiometric. A learned potential (PET-OMat) chose its cut and starting positions, from which r²SCAN+U relaxed it, with its middle held. A reconstruction may have been missed.", "The remaining notes are on the crystal's structure and ground state.", "A non-collinear magnetic order, of which none was calculated, may be lower.", "In our tests on oxides, the gap in r²SCAN with a U missed measured ones by 0.5 eV on average, and was about as often too wide as too narrow.", "r²SCAN+U can choose the wrong magnetic order, or give one to a crystal that really has none."], "caution": "Some of these results are doubtful; see the notes after them.", "values": {"mean_surface_energy_J_per_m2": 0.78, "ionisation_energy_eV": null, "electron_affinity_eV": null, "mean_tensile_surface_stress_averaged_over_directions_N_per_m": 1.4, "outer_atoms_move_out_from_slab_middle_A": [{"Bi": -0.2}, {"Bi": -0.18}], "moment_within_spheres_of_topmost_atoms_μB": [{"Fe": 3.72}, {"Fe": 3.72}], "their_moment_within_spheres_in_the_crystal_μB": [{"Fe": 3.68}, {"Fe": 3.71}]}, "structure": {"cell": {"a": 8.036, "b": 8.462, "c": 6.036}, "sites": [["Bi", "4g", 0.1796, 0.3245, 0], ["Fe", "4e", 0, 0, 0.2592], ["Fe", "4h", 0.1474, 0.6638, 0.5], ["O", "2d", 0, 0.5, 0.5], ["O", "4g", 0.1503, 0.0692, 0], ["O", "4h", 0.134, 0.0931, 0.5], ["O", "8i", 0.1304, 0.7938, 0.2415]], "relaxed_in": "r²SCAN+U (U = 2.5 eV on Fe)", "starting_structure": "a measured one from the Crystallography Open Database", "slab": {"atoms": 180, "thickness_A": 25.4, "surface_cell": {"a": 10.05, "b": 10.05, "gamma": 106.2}}}, "ground_state": {"method": "r²SCAN+U", "program": "dft", "energy_above_hull_meV_per_atom": 0, "magnetic_order": "antiferromagnetic"}, "notes_on_the_results": {"notes": ["Once relaxed, the slab seems to have an electric field inside, which tilts its levels from one face to the other. So its levels are unreliable, and aren't given as values.", "Relaxing moves O atoms by up to 1.1 Å, so the values are of a face that has rearranged, and may no longer end as it was cut.", "The values leave out spin–orbit coupling, which takes the crystal's gap from 2.60 to 2.54 eV, and can move both band edges.", "The remaining notes are on the crystal's structure and ground state.", "In its magnetic order, a distortion shifts atoms by up to 0.01 Å, which is averaged out in the structure that is given."]}, "run_times": {"this_property": ["The learned potential PET-OMat, first guess at the structure, which DFT may not use (60 atoms): 15 s on 4 vCPUs (AMD EPYC).", "The learned potential PET-OMat, screening and relaxations of candidate slabs, 8 runs: from 9 s (at most 96 atoms) to 20 min (at most 200 atoms, 11 faces) on 16 vCPUs, summing to 37 min.", "r²SCAN+U relaxation in a fixed cell, 4 runs (4 k-points, spin-polarised, cell with vacuum): from 3.4 min (120 atoms, 6 steps) to 8.0 min (180 atoms, 6 steps) on 16 vCPUs (AMD EPYC), summing to 24 min.", "r²SCAN+U single point, 12 runs (spin-polarised): from 24 s (60 atoms, 12 k-points) to 6.6 min (180 atoms, 6 k-points, cell with vacuum) on 16 vCPUs, summing to 34 min.", "r²SCAN+U single point, 6 runs (spin-polarised): from 3.4 min (180 atoms, 4 k-points, cell with vacuum) to 1.7 h (180 atoms, 28 k-points, cell with vacuum) on 32 vCPUs, summing to 3.0 h.", "r²SCAN+U single point with band energies, 3 runs (spin-polarised): from 18 s (60 atoms, 8 k-points, bands at 1 k-point) to 16 min (180 atoms, 6 k-points, bands at 14 k-points, cell with vacuum) on 16 vCPUs (AMD EPYC), summing to 31 min.", "HSE06 single point with band energies (60 atoms, 6 k-points, bands at 1 k-point, spin-polarised): 1.9 min on 32 vCPUs (AMD EPYC).", "HSE06 single point, 2 runs (120 atoms, spin-polarised, cell with vacuum): 3.3 h (4 k-points) and 3.9 h (2 k-points) on 32 vCPUs.", "Together these used 360 vCPU-hours.", "These runs were for 5 cuts of its faces together."]}}